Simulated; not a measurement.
{"material": "P-3m1 Zr₅Te₆(10-10) on Pnma HfSi(001)", "family": "joints between two conductors", "design": {"substrate": "HfSi", "film": "Zr5Te6", "fit": 1}, "method": "One abrupt interface between two stoichiometric slabs in vacuum, at 0 K, with the film strained to the substrate. Indices are on the axes of each space group's standard setting. Each crystal was relaxed beforehand in r²SCAN+rVV10 in VASP. The learned potential PET-MAD ranked its faces and endings, and with D3 chose the arrangement, and but for magnetic metals and some other magnets set the film's thinning and inner displacements and each slab's far face, which DFT holds as they are. r²SCAN+rVV10 in our DFT code (PAW, 480 eV, dipole correction) relaxed up to 6 Å on each side of the interface, and the same atoms of each slab alone, for up to three pairs of endings. The values are those of the pair with the highest work of separation less the cost of its two cuts, which is the potential's less what the bare slabs gain in DFT.", "check_against_measurements": {"summary": "The works were compared with published values for 30 pairs. The 6 pairs of solid elements, whose values rest on estimated surface energies, were 0.27 J/m² off (root mean square), but the 24 of a metal on a carbide, nitride or boride, mostly measured as liquid drops and then raised by 28% (the median by which the solid metals' calculated surface energies exceed their liquids' measured surface tensions), were 1.3 J/m² too high on average, and their differences hardly beat predicting none (1.15 against 1.26 J/m²). The work functions of 41 faces, nearly all of elements, were 0.31 eV off, and 0.11 eV too low on average. Works between other compounds, and the distance, are unchecked. About a fifth of the library was added after this comparison: most of its magnets, ordered alloys and semimetals, every crystal of over 24 atoms, and those with Pr, Nd or a noble gas.", "properties": {"work of separation": {"bar": "missed, with an error in a change of 1.18 J/m², against a bar of 0.45 and 1.44 for predicting no change", "least_change_taken_as_resolved": "1.45 J/m²"}, "contact potential": {"bar": "missed, with an error in a change of 0.41 eV, against a bar of 0.30 and 0.82 for predicting no change", "least_change_taken_as_resolved": "0.45 eV"}}}, "warnings": ["Only those faces of Zr₅Te₆ that have small cells were tried, so it may have one of lower energy.", "Nothing tests how far the two crystals would react in time, or whether this interface could be grown. Other faces, endings or oxygen contents can give very different values."], "substrate": {"formula": "HfSi", "space_group": "Pnma", "lattice_lengths_A": [6.853, 3.761, 5.218], "face": "(001)", "cells_in_the_ending": 1, "outer_planes_before_relaxing": "HfSi, HfSi at 1.3 Å, HfSi at 2.6 Å", "on_the_relaxed_bare_face": "each element's outermost atom lies at a depth of 0.0 Å for Si and 0.1 Å for Hf", "bare_work_function_eV": 3.81}, "film": {"formula": "Zr5Te6", "space_group": "P-3m1", "lattice_lengths_A": [11.77, 11.77, 7.124], "face": "(10-10)", "cells_in_the_ending": 1, "outer_planes_before_relaxing": "Te₃, Zr₂ at 0.9 Å, Zr at 1.2 Å, Zr₂ at 1.5 Å", "on_the_relaxed_bare_face": "each element's outermost atom lies at a depth of 0.0 Å for Te and 1.4 Å for Zr", "note": "The lattice lengths are the unstrained crystal's, and the bare levels the strained film's.", "bare_work_function_eV": 4.28}, "fit": "1 cell of Zr₅Te₆(10-10) on 3 of HfSi(001), with [0001] along [100], in 77.3 Å² and 126 atoms; the film is strained by −3.8% and −4.1% in the plane and +4.8% along its normal", "values": {"work_of_separation_J_per_m2": 2.11, "shortest_distance_across_A": 2.55, "contact_potential_eV": 0.47}, "standard_errors": {"work_of_separation_J_per_m2": 0.07, "contact_potential_eV": 0.03, "shortest_distance_across_A": 0.1}, "definitions": {"work_of_separation_J_per_m2": "The energy to part the interface into two relaxed slabs, with the film still strained.", "shortest_distance_across_A": "The shortest distance between an atom of the substrate and one of the film.", "contact_potential_eV": "The film's work function less the substrate's, on the bare faces that join.", "standard_errors": "Rough allowances for tied endings, a field in a slab, charge in r²SCAN's bands or a semimetal's gap on the k-mesh. They aren't statistical, and leave out the method's own error."}, "search": ["the learned potential PET-MAD, with D3's dispersion, relaxed 48 placings of 3 pairs of endings, and has a work of separation of 2.10 J/m² for this one", "HfSi ends, before relaxing and in one cell of its face, in HfSi, HfSi at 1.3 Å, HfSi at 2.6 Å", "Zr₅Te₆ ends, before relaxing and in one cell of its face, in Te₃, Zr₂ at 0.9 Å, Zr at 1.2 Å, Zr₂ at 1.5 Å"], "other_endings": ["in the same DFT with Zr₅Te₆ ending in another arrangement of the same planes, which ranks 0.12 J/m² behind: contact potential +0.46 eV and work of separation 1.98 J/m², with a bare work function of 4.27 eV for Zr₅Te₆ and Te–Hf nearest across (its joined cell's furthest atom, of Si, moved 0.36 Å)", "in the same DFT with Zr₅Te₆ ending in Te₃, Zr₅ at 1.2 Å, Te₃ at 2.3 Å, which ranks 0.14 J/m² behind: contact potential +0.52 eV and work of separation 1.96 J/m², with a bare work function of 4.33 eV for Zr₅Te₆ and Zr–Si nearest across (its joined cell's furthest atom, of Zr, moved 0.60 Å)", "another pair of endings ties with the first, in this ranking or in the potential's alone, so its values could have come first"], "bonding": "shortest distance across 2.55 Å (Zr–Si, the film's atom first); contacts within 1.17 times their covalent radii and 0.7 Å of both atoms' shortest: Zr–Si 2.6 per nm² at 2.55 Å, Te–Hf 7.8 per nm² at 2.83–3.06 Å, Zr–Hf 2.6 per nm² at 3.52–3.53 Å", "structure": {"cell_A": [[0.0, 6.853, 0.0], [-11.283, 0.0, 0.0], [0.0, 0.0, 48.0]], "symbols": "Hf Si Si Hf Hf Si Si Hf Hf Si Si Hf Hf Si Si Hf Hf Si Si Hf Hf Si Si Hf Hf Si Si Hf Hf Si Si Hf Hf Si Si Hf Hf Si Si Hf Hf Si Si Hf Hf Si Si Hf Hf Si Si Hf Hf Si Si Hf Hf Si Si Hf Te Te Te Zr Zr Zr Zr Zr Te Te Te Te Te Te Zr Zr Zr Zr Zr Te Te Te Te Te Te Zr Zr Zr Zr Zr Te Te Te Te Te Te Zr Zr Zr Zr Zr Te Te Te Te Te Te Zr Zr Zr Zr Zr Te Te Te Te Te Te Zr Zr Zr Zr Zr Te Te Te", "substrate_atoms": 60, "positions_from_the_learned_potential_A": [[-6.58, 2.04, 7.31], [-4.7, 0.24, 7.21], [-4.7, 3.75, 8.24], [-6.58, 5.69, 8.45], [-4.7, 1.23, 9.79], [-6.58, 3.16, 9.81], [-6.58, 6.57, 11.01], [-4.7, 4.64, 11.04], [-6.58, 2.22, 12.36], [-4.7, 0.29, 12.44], [-4.7, 3.72, 13.59], [-6.58, 5.65, 13.67], [-4.7, 1.22, 14.96], [-6.58, 3.14, 15.05], [-6.58, 6.6, 16.21], [-4.7, 4.66, 16.25], [-6.54, 2.26, 17.67], [-4.7, 0.29, 17.59], [-4.7, 3.81, 18.91], [-6.58, 5.65, 18.85], [-2.82, 2.04, 7.31], [-0.94, 0.24, 7.21], [-0.94, 3.75, 8.24], [-2.82, 5.69, 8.45], [-0.94, 1.23, 9.79], [-2.82, 3.16, 9.81], [-2.82, 6.57, 11.01], [-0.94, 4.64, 11.04], [-2.82, 2.22, 12.36], [-0.94, 0.29, 12.44], [-0.94, 3.72, 13.59], [-2.82, 5.65, 13.67], [-0.94, 1.22, 14.97], [-2.83, 3.14, 15.05], [-2.82, 6.6, 16.21], [-0.94, 4.67, 16.21], [-2.87, 2.26, 17.68], [-0.95, 0.3, 17.6], [-0.97, 3.79, 18.67], [-2.82, 5.65, 18.84], [-10.34, 2.04, 7.31], [-8.46, 0.24, 7.21], [-8.46, 3.75, 8.24], [-10.34, 5.69, 8.45], [-8.46, 1.23, 9.79], [-10.34, 3.16, 9.81], [-10.34, 6.57, 11.01], [-8.46, 4.64, 11.04], [-10.34, 2.22, 12.36], [-8.46, 0.29, 12.44], [-8.46, 3.72, 13.59], [-10.34, 5.65, 13.67], [-8.46, 1.22, 14.97], [-10.34, 3.13, 15.06], [-10.34, 6.59, 16.22], [-8.46, 4.67, 16.21], [-10.34, 2.23, 17.7], [-8.45, 0.3, 17.6], [-8.43, 3.79, 18.67], [-10.35, 5.57, 18.82], [-4.69, 4.22, 40.79], [-8.48, 4.52, 40.71], [-0.91, 4.51, 40.72], [-10.34, 2.97, 39.02], [-2.57, 2.87, 39.18], [-6.83, 2.88, 39.17], [-3.01, 6.01, 39.22], [-6.38, 6.01, 39.23], [-0.83, 0.8, 38.29], [-8.55, 0.81, 38.28], [-4.69, 1.19, 38.08], [-10.34, 4.89, 37.02], [-2.93, 4.42, 36.87], [-6.47, 4.43, 36.87], [-8.66, 2.76, 36.15], [-0.73, 2.76, 36.16], [-4.69, 6.35, 35.67], [-8.23, 6.24, 35.47], [-1.16, 6.24, 35.49], [-6.48, 1.46, 34.59], [-2.88, 1.44, 34.57], [-10.34, 1.15, 34.5], [-4.72, 4.5, 33.51], [-8.57, 4.19, 33.43], [-0.89, 4.21, 33.45], [-6.79, 6.28, 32.56], [-2.64, 6.27, 32.55], [-10.37, 6.16, 32.28], [-6.39, 2.83, 31.88], [-3.04, 2.86, 31.85], [-0.89, 1.15, 31.0], [-8.54, 1.14, 31.02], [-4.71, 0.83, 30.87], [-10.37, 4.26, 30.01], [-2.91, 4.84, 29.85], [-6.53, 4.79, 29.87], [-4.71, 2.82, 28.66], [-8.13, 2.79, 28.67], [-1.3, 2.86, 28.66], [-8.78, 6.25, 28.68], [-0.64, 6.25, 28.65], [-6.51, 0.81, 27.48], [-2.89, 0.86, 27.46], [-10.33, 1.39, 27.31], [-4.7, 4.83, 26.46], [-8.52, 4.5, 26.33], [-0.87, 4.51, 26.31], [-3.02, 2.82, 25.44], [-6.38, 2.8, 25.47], [-10.33, 6.37, 25.05], [-2.63, 6.24, 24.79], [-6.79, 6.23, 24.8], [-0.87, 1.46, 23.89], [-8.52, 1.47, 23.89], [-4.7, 1.14, 23.84], [-10.34, 4.53, 22.89], [-2.92, 4.21, 22.76], [-6.48, 4.2, 22.78], [-1.14, 6.28, 21.85], [-8.26, 6.28, 21.86], [-4.71, 6.15, 21.65], [-0.8, 3.08, 21.13], [-8.6, 3.09, 21.13], [-6.48, 1.21, 20.44], [-2.92, 1.21, 20.44], [-10.34, 0.95, 20.48]], "relaxed_positions_A": [[-6.58, 2.04, 7.31], [-4.7, 0.24, 7.21], [-4.7, 3.75, 8.24], [-6.58, 5.69, 8.45], [-4.7, 1.23, 9.79], [-6.58, 3.16, 9.81], [-6.58, 6.57, 11.01], [-4.7, 4.64, 11.04], [-6.58, 2.22, 12.36], [-4.7, 0.29, 12.44], [-4.7, 3.72, 13.59], [-6.58, 5.65, 13.67], [-4.7, 1.2, 14.97], [-6.58, 3.13, 15.08], [-6.58, 6.59, 16.22], [-4.7, 4.65, 16.25], [-6.54, 2.26, 17.7], [-4.7, 0.28, 17.65], [-4.7, 3.79, 18.92], [-6.59, 5.63, 18.86], [-2.82, 2.04, 7.31], [-0.94, 0.24, 7.21], [-0.94, 3.75, 8.24], [-2.82, 5.69, 8.45], [-0.94, 1.23, 9.79], [-2.82, 3.16, 9.81], [-2.82, 6.57, 11.01], [-0.94, 4.64, 11.04], [-2.82, 2.22, 12.36], [-0.94, 0.29, 12.44], [-0.94, 3.72, 13.59], [-2.82, 5.65, 13.67], [-0.95, 1.19, 14.97], [-2.82, 3.13, 15.08], [-2.83, 6.59, 16.22], [-0.94, 4.67, 16.21], [-2.86, 2.26, 17.7], [-0.95, 0.29, 17.65], [-0.95, 3.79, 18.64], [-2.82, 5.62, 18.86], [-10.34, 2.04, 7.31], [-8.46, 0.24, 7.21], [-8.46, 3.75, 8.24], [-10.34, 5.69, 8.45], [-8.46, 1.23, 9.79], [-10.34, 3.16, 9.81], [-10.34, 6.57, 11.01], [-8.46, 4.64, 11.04], [-10.34, 2.22, 12.36], [-8.46, 0.29, 12.44], [-8.46, 3.72, 13.59], [-10.34, 5.65, 13.67], [-8.46, 1.19, 14.97], [-10.34, 3.12, 15.08], [-10.34, 6.58, 16.23], [-8.46, 4.67, 16.21], [-10.34, 2.23, 17.68], [-8.46, 0.29, 17.65], [-8.45, 3.79, 18.64], [-10.34, 5.58, 18.89], [-4.69, 4.25, 40.86], [-8.48, 4.55, 40.78], [-0.91, 4.55, 40.79], [-10.34, 3.01, 39.09], [-2.56, 2.91, 39.25], [-6.83, 2.91, 39.24], [-3.01, 6.04, 39.29], [-6.38, 6.05, 39.29], [-0.83, 0.84, 38.35], [-8.55, 0.84, 38.35], [-4.69, 1.23, 38.15], [-10.33, 4.92, 37.09], [-2.93, 4.46, 36.94], [-6.47, 4.47, 36.94], [-8.66, 2.8, 36.22], [-0.73, 2.8, 36.22], [-4.69, 6.38, 35.74], [-8.23, 6.28, 35.54], [-1.16, 6.27, 35.56], [-6.48, 1.49, 34.65], [-2.88, 1.48, 34.64], [-10.34, 1.19, 34.57], [-4.71, 4.54, 33.58], [-8.57, 4.23, 33.5], [-0.89, 4.25, 33.51], [-6.79, 6.31, 32.62], [-2.64, 6.31, 32.61], [-10.36, 6.19, 32.35], [-6.39, 2.86, 31.95], [-3.03, 2.9, 31.92], [-0.89, 1.19, 31.07], [-8.54, 1.18, 31.08], [-4.71, 0.86, 30.94], [-10.36, 4.3, 30.08], [-2.91, 4.88, 29.92], [-6.52, 4.83, 29.93], [-4.71, 2.86, 28.73], [-8.13, 2.83, 28.74], [-1.29, 2.9, 28.73], [-8.78, 6.29, 28.74], [-0.64, 6.29, 28.72], [-6.5, 0.85, 27.55], [-2.89, 0.9, 27.53], [-10.33, 1.43, 27.38], [-4.7, 4.87, 26.53], [-8.52, 4.53, 26.4], [-0.87, 4.55, 26.38], [-3.0, 2.86, 25.56], [-6.39, 2.83, 25.59], [-10.33, 6.37, 25.04], [-2.66, 6.28, 24.87], [-6.74, 6.28, 24.88], [-0.88, 1.49, 23.98], [-8.51, 1.49, 23.99], [-4.7, 1.24, 23.89], [-10.34, 4.5, 22.92], [-2.89, 4.26, 22.85], [-6.51, 4.25, 22.87], [-1.07, 6.34, 21.96], [-8.32, 6.33, 21.96], [-4.71, 6.2, 21.78], [-0.86, 3.19, 21.12], [-8.53, 3.19, 21.11], [-6.51, 1.17, 20.5], [-2.89, 1.17, 20.51], [-10.34, 1.05, 20.51]], "largest_force_eV_per_A": 0.036}, "run_times": ["structure search with the learned potential PET-MAD and D3 (126 atoms): 194 s on 16 vCPUs (Intel Xeon).", "r²SCAN+rVV10 relaxation of a slab in our DFT code, 7 runs (60 to 126 atoms): 80 to 327 s each on 16 vCPUs (AMD EPYC, Intel Xeon).", "r²SCAN+rVV10 single point of a slab in our DFT code, 3 runs (126 atoms): 265 to 389 s each on 60 vCPUs (AMD EPYC, Intel Xeon).", "r²SCAN+rVV10 single point of a slab in our DFT code, 4 runs (60 to 66 atoms): 99 to 146 s each on 16 vCPUs (AMD EPYC)."]}